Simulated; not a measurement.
{"formula": "Bi5CoFe4O15", "space_group": "P1", "property": "magnetic ground state among collinear orders", "method": {"name": "r²SCAN+U (U = 2.3 eV on Co and 2.5 eV on Fe)", "program": "dft", "known_error": "On oxides and halides with a U in our tests, it told rightly whether a magnet has a net moment or is an antiferromagnet in 158 of 184, missed measured ordered moments by 0.3 μB on average, and gave an order to 10 of 11 that really have none. Its competing phases and elements may have used any of our builds. Put on one zero, their energies agreed within 0.13 meV per atom in nine of ten, but about one magnetic run in fifty ended in another state."}, "notes": ["The moments are spins alone, and a site's is that within a sphere whose radius is about 0.4 of its atom's shortest bond.", "A label such as Co1 counts that element's sites, in the structure's order.", "The values with spin–orbit coupling rest on a further run, with no atom moved and the spins started along c. All the others leave it out.", "In our tests on oxides, the gap in r²SCAN with a U missed measured ones by 0.5 eV on average, and was about as often too wide as too narrow."], "caution": "Some of these results are doubtful; see the notes after them.", "structure": {"cell": {"a": 5.592, "b": 9.8, "c": 12.453, "alpha": 97.55, "beta": 103.07, "gamma": 106.58}, "sites": [["Bi", "1a", 0, 0, 0], ["Bi", "1a", 0.0969, 0.905, 0.2969], ["Bi", "1a", 0.1968, 0.8014, 0.5989], ["Bi", "1a", 0.2977, 0.6985, 0.9006], ["Bi", "1a", 0.4028, 0.5996, 0.1967], ["Bi", "1a", 0.4965, 0.5043, 0.4981], ["Bi", "1a", 0.5978, 0.4011, 0.8005], ["Bi", "1a", 0.6983, 0.3007, 0.0994], ["Bi", "1a", 0.8032, 0.2026, 0.3956], ["Bi", "1a", 0.899, 0.0994, 0.6978], ["Co", "1a", 0.269, 0.2941, 0.2432], ["Co", "1a", 0.8692, 0.6922, 0.0437], ["Fe", "1a", 0.0634, 0.4907, 0.6417], ["Fe", "1a", 0.1633, 0.3886, 0.9422], ["Fe", "1a", 0.3692, 0.1931, 0.5427], ["Fe", "1a", 0.4658, 0.0895, 0.8422], ["Fe", "1a", 0.5651, 0.9913, 0.1414], ["Fe", "1a", 0.6624, 0.8924, 0.4405], ["Fe", "1a", 0.7656, 0.7901, 0.7438], ["Fe", "1a", 0.9686, 0.5943, 0.3422], ["O", "1a", 0.0249, 0.055, 0.4558], ["O", "1a", 0.0969, 0.9762, 0.8109], ["O", "1a", 0.168, 0.3682, 0.0979], ["O", "1a", 0.1847, 0.3531, 0.5563], ["O", "1a", 0.1887, 0.4806, 0.3111], ["O", "1a", 0.1962, 0.4685, 0.7953], ["O", "1a", 0.2261, 0.8503, 0.0577], ["O", "1a", 0.2946, 0.7795, 0.4095], ["O", "1a", 0.3642, 0.1693, 0.695], ["O", "1a", 0.3791, 0.151, 0.1558], ["O", "1a", 0.388, 0.2763, 0.9106], ["O", "1a", 0.3932, 0.2744, 0.3913], ["O", "1a", 0.4236, 0.6515, 0.6578], ["O", "1a", 0.4929, 0.5746, 0.011], ["O", "1a", 0.5648, 0.9728, 0.2959], ["O", "1a", 0.5861, 0.9501, 0.7591], ["O", "1a", 0.5908, 0.0799, 0.5106], ["O", "1a", 0.5993, 0.0703, 0.9965], ["O", "1a", 0.6276, 0.4542, 0.2568], ["O", "1a", 0.6941, 0.3785, 0.6087], ["O", "1a", 0.768, 0.7664, 0.8982], ["O", "1a", 0.7842, 0.7541, 0.3562], ["O", "1a", 0.7894, 0.8781, 0.112], ["O", "1a", 0.7989, 0.8714, 0.5949], ["O", "1a", 0.8214, 0.2503, 0.8584], ["O", "1a", 0.894, 0.1774, 0.2118], ["O", "1a", 0.966, 0.5731, 0.4956], ["O", "1a", 0.9798, 0.5484, 0.957], ["O", "1a", 0.989, 0.6776, 0.7105], ["O", "1a", 0.9929, 0.6736, 0.1922]], "relaxed_in": "r²SCAN+U (U = 2.3 eV on Co and 2.5 eV on Fe)", "starting_structure": "a calculated one from the Materials Project"}, "values": {"magnetic_order": "ferrimagnetic", "kind_of_order_is_decided_in_this_method": false, "net_moment_μB_per_formula_unit": 1.0, "magnetisation_T": 0.037, "site_moments_μB": {"Co1": -2.89, "Co2": -2.89, "Fe1": -3.89, "Fe2": 3.88, "Fe3": 3.88, "Fe4": -3.89, "Fe5": 3.88, "Fe6": -3.89, "Fe7": 3.89, "Fe8": 3.87, "O1": 0.04, "O2": -0.05, "O4": -0.05, "O5": 0.06, "O6": -0.05, "O7": 0.05, "O8": -0.05, "O9": 0.06, "O10": -0.06, "O11": 0.05, "O12": -0.15, "O13": 0.05, "O14": -0.03, "O15": 0.04, "O16": -0.05, "O17": 0.05, "O18": -0.05, "O19": 0.05, "O20": -0.05, "O22": -0.05, "O23": 0.05, "O24": -0.05, "O25": 0.05, "O26": -0.04, "O27": 0.06, "O28": -0.05, "O29": 0.05, "O30": -0.15}, "with_spin_orbit": {"sizes_of_spin_moments_μB": {"Co": 2.89, "Fe": 3.88, "O": {"from": 0.02, "to": 0.15}}, "net_spin_moment_μB_per_formula_unit": 1.0}, "without_it_on_the_same_k_points": {"sizes_of_spin_moments_μB": {"Co": 2.89, "Fe": 3.88, "O": {"from": 0.02, "to": 0.15}}, "net_spin_moment_μB_per_formula_unit": 1.0}, "list_of_orders": [{"order": "the ground state's order (spins opposed in all of the Fe6–Fe8 pairs at 3.95 Å, all of the Fe1–Fe3 pairs at 3.95 Å, all of the Fe2–Fe4 pairs at 3.96 Å, all of the Fe1–Fe7 pairs at 3.97 Å, all of the Fe5–Fe6 pairs at 3.98 Å and all of the Fe3–Fe6 pairs at 3.99 Å)", "energy_meV_per_magnetic_atom": -203}, {"order": "spins opposed in all of the Fe6–Fe8 pairs at 3.95 Å, all of the Fe1–Fe3 pairs at 3.95 Å, all of the Fe2–Fe4 pairs at 3.96 Å, all of the Fe1–Fe7 pairs at 3.97 Å, all of the Fe5–Fe6 pairs at 3.98 Å and none of the Fe3–Fe6 pairs at 3.99 Å", "energy_meV_per_magnetic_atom": -174}, {"order": "spins opposed in all of the Fe6–Fe8 pairs at 3.95 Å, none of the Fe1–Fe3 pairs at 3.95 Å, all of the Fe2–Fe4 pairs at 3.96 Å, all of the Fe1–Fe7 pairs at 3.97 Å, all of the Fe5–Fe6 pairs at 3.98 Å and all of the Fe3–Fe6 pairs at 3.99 Å", "energy_meV_per_magnetic_atom": -173}, {"order": "Co opposed to Fe", "energy_meV_per_magnetic_atom": -86}, {"order": "parallel spins", "energy_meV_per_magnetic_atom": 0}]}, "ground_state": {"method": "r²SCAN+U", "program": "dft", "energy_above_hull_meV_per_atom": 22}, "notes_on_the_results": {"notes": ["By their coarse meshes of k-points, the list's energies can be several meV off.", "Spins are opposed in all of the Co2–Fe8 pairs at 3.92 Å and in all of the Fe4–Fe5 pairs at 3.93 Å. The pairs that O bridges at over 140° are Co–O–Fe at 3.94 Å (154 to 156°) and 3.99 Å (153 to 156°), all opposed; and Fe–O–Fe at 3.96 Å (153 to 155°), all opposed.", "This is the lowest state found from 52 collinear starts. The list's distances and energies, per Co or Fe atom, are from rougher runs with fewer k-points, on the structure relaxed from parallel spins. With the two compared states relaxed and with the full k-points, this state lies 216 meV per Co or Fe atom below parallel spins. The list leaves out further states, from −173 up.", "The electrons with a U may settle in several states, and this is the lowest that a search found in this cell."]}}